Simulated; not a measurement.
{"formula": "K3Li2IO6", "space_group": "C2/m", "property": "electric field gradients and quadrupole couplings", "method": {"name": "r²SCAN", "program": "dft", "known_error": "In our tests on 74 crystals, 83 quadrupole couplings of various elements lay typically 10% from the measured ones, and within 25% four times in five, though small ones can be far off."}, "notes": ["The gradients are for atoms at rest. Vzz is the tensor's principal value of largest size. A coupling is the size of eQVzz/h, for the isotope's tabulated quadrupole moment Q (Stone, IAEA, INDC(NDS)-0833, 2021). A site's number counts its element's sites in the structure's order.", "Spin–orbit coupling is left out, which can move the gradients at and beside I. In our tests it moved some heavy elements' by next to nothing, and Bi's in Bi₂Se₃ by over half.", "The remaining notes are on the crystal's structure and ground state.", "The gap in r²SCAN is typically 20 to 30% too narrow, by our tests."], "caution": "Some of these results are doubtful; see the notes after them.", "structure": {"cell": {"a": 6.253, "b": 11.517, "c": 5.273, "beta": 103.14}, "sites": [["K", "2a", 0, 0, 0], ["K", "4h", 0, 0.1787, 0.5], ["Li", "4g", 0, 0.3984, 0], ["I", "2d", 0, 0.5, 0.5], ["O", "4i", 0.3018, 0, 0.725], ["O", "8j", 0.1597, 0.3829, 0.7171]], "relaxed_in": "r²SCAN", "starting_structure": "a calculated one, made by putting other elements into a structure from the Materials Project or the Crystallography Open Database and relaxing it with the learned potential PET-OMat"}, "values": {"sites": {"K1": {"Vzz_1e21_V_per_m2": -6.16, "asymmetry": 0.23, "isotope": "39K", "quadrupole_coupling_size_MHz": 8.99, "highest_NQR_line_MHz": 4.53}, "K2": {"Vzz_1e21_V_per_m2": 3.69, "asymmetry": 0.22, "isotope": "39K", "quadrupole_coupling_size_MHz": 5.37, "highest_NQR_line_MHz": 2.71}, "Li": {"Vzz_1e21_V_per_m2": 0.32, "asymmetry": 0.98, "isotope": "7Li", "quadrupole_coupling_size_MHz": 0.307, "highest_NQR_line_MHz": 0.176}, "I": {"Vzz_1e21_V_per_m2": 2.3, "asymmetry": 0.01, "Vzz_axis": "at 15° to its shortest bond (to O)", "isotope": "127I", "quadrupole_coupling_size_MHz": 38.2, "highest_NQR_line_MHz": 11.5}, "O1": {"Vzz_1e21_V_per_m2": 13.4, "asymmetry": 0.04, "isotope": "17O", "quadrupole_coupling_size_MHz": 8.3, "highest_NQR_line_MHz": 2.49}, "O2": {"Vzz_1e21_V_per_m2": 15.0, "asymmetry": 0.12, "isotope": "17O", "quadrupole_coupling_size_MHz": 9.27, "highest_NQR_line_MHz": 2.77}}}, "ground_state": {"method": "r²SCAN", "program": "dft", "energy_above_hull_meV_per_atom": 22, "magnetic_order": "none"}, "notes_on_the_results": {"notes": ["By Löwdin's projections, I's p orbital along the axis of Vzz holds 0.84 electrons, and the two across it 0.85 each on average. These counts move charge from anions to cations, so they compare only between sites with like neighbours, and to about 0.03 electron. In our tests an imbalance of under 0.2 electron followed the gradient poorly.", "Where the asymmetry is near 1, Vzz's sign and axis say little."]}, "run_times": {"this_property": ["r²SCAN single point with electric field gradients (12 atoms, 252 k-points): 13 s on 4 vCPUs (AMD EPYC).", "r²SCAN single point (12 atoms, 252 k-points): 16 s on 4 vCPUs (AMD EPYC).", "Together these used 1.9 vCPU-minutes."]}}